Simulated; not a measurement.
{"formula": "Ti5V5Si6", "space_group": "Amm2", "property": "electric field gradients and quadrupole couplings", "method": {"name": "r²SCAN", "program": "dft", "known_error": "In our tests on 74 crystals, none a known magnet or with a U, 83 quadrupole couplings lay typically 10% from the measured ones, but small ones can be far off, and in four salts with nearly degenerate d orbitals Fe's Mössbauer splittings were mostly 1.6 to 3 times too large."}, "notes": ["The gradients are for atoms at rest. Vzz is the tensor's principal value of largest size. A coupling is the size of eQVzz/h, for the isotope's tabulated quadrupole moment Q (Stone, IAEA, INDC(NDS)-0833, 2021). A site's number counts its element's sites in the structure's order.", "The gradients are those of the magnetic state, whose order, uneven filling of the orbitals or slight distortion can give a site a gradient or an asymmetry that the structure's symmetry forbids. Where it makes a site's atoms differ, the largest is given. An NQR line leaves out the hyperfine field of that order, which would split it.", "The remaining notes are on the crystal's structure and ground state.", "r²SCAN can give a metal moments that are too large, or that the real one lacks, and can choose the wrong order."], "caution": "Some of these results are doubtful; see the notes after them.", "structure": {"cell": {"a": 4.896, "b": 12.458, "c": 7.369}, "sites": [["Ti", "2a", 0, 0, 0], ["Ti", "4d", 0, 0.1192, 0.3739], ["Ti", "4e", 0.5, 0.1205, 0.135], ["V", "2b", 0.5, 0, 0.5157], ["V", "8f", 0.2499, 0.1677, 0.7561], ["Si", "2a", 0, 0, 0.6526], ["Si", "2b", 0.5, 0, 0.8555], ["Si", "4d", 0, 0.2004, 0.0545], ["Si", "4e", 0.5, 0.1977, 0.4564]], "relaxed_in": "r²SCAN", "starting_structure": "a calculated one from the Alexandria database"}, "values": {"sites": {"Ti1": {"Vzz_1e21_V_per_m2": -1.1, "asymmetry": 0.52, "isotope": "49Ti", "quadrupole_coupling_size_MHz": 6.55, "highest_NQR_line_MHz": 1.36}, "Ti2": {"Vzz_1e21_V_per_m2": -2.33, "asymmetry": 0.62, "isotope": "49Ti", "quadrupole_coupling_size_MHz": 13.9, "highest_NQR_line_MHz": 2.87}, "Ti3": {"Vzz_1e21_V_per_m2": -2.2, "asymmetry": 0.99, "isotope": "49Ti", "quadrupole_coupling_size_MHz": 13.1, "highest_NQR_line_MHz": 2.51}, "V1": {"Vzz_1e21_V_per_m2": 0.25, "asymmetry": 0.23, "Vzz_axis": "along c (towards a neighbouring Si)", "isotope": "51V", "quadrupole_coupling_size_MHz": 0.318, "highest_NQR_line_MHz": 0.068}, "V2": {"Vzz_1e21_V_per_m2": -4.0, "asymmetry": 0.41, "Vzz_axis": "along a (towards a neighbouring V)", "isotope": "51V", "quadrupole_coupling_size_MHz": 5.03, "highest_NQR_line_MHz": 1.06}, "Si1": {"Vzz_1e21_V_per_m2": 3.45, "asymmetry": 0.39}, "Si2": {"Vzz_1e21_V_per_m2": 2.88, "asymmetry": 0.5}, "Si3": {"Vzz_1e21_V_per_m2": 3.27, "asymmetry": 0.7}, "Si4": {"Vzz_1e21_V_per_m2": 3.16, "asymmetry": 0.69}}}, "ground_state": {"method": "r²SCAN", "program": "dft", "energy_above_hull_meV_per_atom": 12, "magnetic_order": "antiferromagnetic", "kind_of_order_is_decided_in_this_method": false}, "notes_on_the_results": {"notes": ["By Löwdin's projections, V1's d orbitals hold 3.98 electrons, and dxy + dx²−y² − (dxz + dyz)/2 − dz² is 0.00, with z along the axis of Vzz; V2's d orbitals hold 4.09 electrons, and dxy + dx²−y² − (dxz + dyz)/2 − dz² is −0.12, with z along the axis of Vzz. These counts move charge from anions to cations, so they compare only between sites with like neighbours, and to about 0.03 electron. A positive imbalance makes Vzz more positive, but uneven p orbitals, which aren't counted, often outweigh it.", "At Ti1, Ti2, Ti3, Si1, Si2, Si3 and Si4, a coarser mesh of k-points may change the gradient by up to a quarter, or by 0.04 × 10²¹ V/m² where it is small.", "Where the asymmetry is near 1, Vzz's sign and axis say little.", "The remaining notes are on the crystal's structure and ground state.", "The magnetic order is undecided, since the lowest states are too close to rank with confidence."]}, "run_times": {"this_property": ["r²SCAN single point with electric field gradients, 2 runs (32 atoms, spin-polarised): 2.1 min (126 k-points) and 2.7 min (210 k-points) on 16 vCPUs (AMD EPYC).", "r²SCAN single point (32 atoms, 210 k-points, spin-polarised): 1.9 min on 16 vCPUs (AMD EPYC).", "Together these used 1.8 vCPU-hours."]}}